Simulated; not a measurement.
{"material": "amorphous SiO₂/largely crystalline HfO₂ with an oxide layer of 75% Bi and 25% La", "family": "dipole layers between amorphous silica and largely crystalline hafnia", "design": {"dopant": "La", "codopant": "Bi", "share": 75}, "added_cations_1e14_per_cm2": {"Bi": 5.44, "La": 1.81}, "method": "Learned potentials made this structure. NEP89 quenched the two films, and PET-MAD relaxed them, and then, with every mass set to 25 u, melted the middle of the stack at 5000 K, held it at 3200 K for 4.5 ps, cooled it to 1400 K in 9 ps and then to 100 K, and relaxed it. r²SCAN at 500 eV (PAW, Γ point, dipole correction) then relaxed it for up to 12 steps, towards 0.12 eV/Å. Atoms tagged 0 stayed where the potentials put them, and those tagged 2 moved as one body. The undoped stacks' and crystalline oxides' values were calculated beforehand in the DFT code, with the same PAW files. A threshold shift is the vacuum step of a blank, which is the same stack with a layer of HfO₂, less this stack's.", "check_against_measurements": "This method missed its check: for six elements, differences between mean shifts were 0.32 V off, where 0.25 was allowed and predicting no change gives 0.44. That supports a large change's direction, and not its size. The other quantities are unchecked. No measured shift was compared for Bi.", "limits": "There is no silicon channel, gate metal or fixed charge, and the layer was put at the interface by hand. The potentials have no explicit long-range electrostatics. PET-MAD's energies favour large dipoles more than r²SCAN's do, so it probably exaggerates differences between layers. The slab's free faces can set its gap. The melt's height is fixed by an assumed volume for each oxide, which the added thickness mostly repeats.", "note": "This is one small glass. Its step scatters from glass to glass by 0.6 to 1.2 V, depending on the layer, so only the mean of many is a prediction. A state's shares are as the DFT code divides it among the atoms, and another division would give other shares.", "zero_of_the_shifts": "The blank only adds HfO₂ to HfO₂, which should shift nothing, yet its vacuum step lies 0.26 ± 0.05 V from that of the stack with no layer, for an unknown cause. So the zero of these shifts is unsure by about that much, and those from the blank were mostly more negative than the measured ones.", "threshold_shift_of_all_cells_V": {"mean": -0.705, "standard_error": 0.06, "cells": 126, "mean_from_the_stack_with_no_layer": -0.448}, "r2SCAN": {"vacuum_step_hafnia_less_silica_eV": 0.611, "slab_gap_eV": 2.031, "highest_filled_state_shares": {"Si": 0.01, "O": 0.83, "Hf": 0.03, "Bi": 0.13, "La": 0.01}, "lowest_empty_state_shares": {"Si": 0.03, "O": 0.44, "Hf": 0.0, "Bi": 0.52, "La": 0.0}, "threshold_shift_V": -2.09, "largest_force_left_eV_per_angstrom": 0.086, "dopants": {"Bi": {"effective_coordination_number": 3.28, "oxygen_bond_angstrom": 2.144, "share_of_its_oxygens_on_Si": 0.53, "share_of_its_oxygens_on_Hf": 0.37}, "La": {"effective_coordination_number": 4.63, "oxygen_bond_angstrom": 2.394, "share_of_its_oxygens_on_Si": 0.55, "share_of_its_oxygens_on_Hf": 0.55}}, "Si_O_Si_bridges": 41, "oxygens_on_one_Si": 14, "O_O_bonds": 0}, "structure_from_the_learned_potentials": {"cell_angstrom": [10.5, 10.5, 30.0], "elements": "Si O Si O O O O O O Si O O Si O O O Si O O O Si O O O Si O O O O O Si O Si Si Si Si Si Si O O O O O Si Si O O O Si O O Si O Si Si O O Si O Si O O O O Si O O O O O Si O O Hf O O O O O O O O Hf Hf O Hf O O Hf O O O O O O O O O Hf Hf Hf Hf Hf Hf Hf O Hf O O O O O Hf Hf Hf Hf O O O Hf O O O Hf O O O Hf O O O O O Hf Hf O O O O Hf O Hf O O O Bi O Bi O O O O Bi O O Bi La O O O Bi Bi La O", "tags": "00101001100001000111111100000101000011100011011011010110011001000110111021122122111211212121211222121211122111121121221122221122221212211212122111111111111111111111", "positions_angstrom": [[4.132, 8.754, 6.152], [2.688, 8.373, 5.45], [9.216, 1.136, 17.382], [7.721, 10.191, 6.513], [7.328, 1.547, 13.379], [3.812, 10.216, 6.76], [1.936, 1.716, 6.27], [4.096, 3.109, 10.375], [4.364, 9.29, 12.162], [5.612, 3.394, 6.864], [0.353, 2.418, 8.36], [10.269, 0.332, 6.866], [8.254, 7.881, 8.687], [9.474, 2.9, 10.527], [8.756, 3.938, 8.122], [3.432, 5.638, 8.57], [9.342, 2.672, 8.953], [1.591, 2.642, 10.61], [3.482, 8.017, 9.932], [6.476, 2.394, 10.937], [4.221, 7.886, 11.41], [6.33, 4.973, 10.453], [0.316, 2.993, 12.897], [1.495, 6.389, 10.327], [0.407, 1.832, 6.822], [3.043, 1.366, 8.539], [9.001, 9.326, 8.67], [4.945, 4.82, 6.44], [0.233, 7.231, 5.771], [4.988, 2.845, 18.592], [9.237, 6.753, 6.21], [5.684, 7.303, 11.292], [8.638, 3.799, 6.495], [2.546, 6.866, 9.195], [3.883, 5.871, 7.015], [1.753, 7.31, 6.297], [1.598, 6.84, 11.945], [6.139, 2.195, 12.546], [2.977, 0.578, 10.991], [9.83, 2.774, 5.994], [2.514, 5.866, 6.12], [5.71, 3.415, 8.468], [10.488, 0.684, 11.501], [5.453, 4.297, 14.528], [7.04, 8.724, 6.294], [5.737, 3.692, 13.027], [10.198, 2.356, 17.901], [8.46, 1.379, 8.475], [5.684, 3.521, 10.075], [0.952, 8.349, 12.009], [4.424, 7.41, 7.04], [7.66, 6.449, 14.185], [5.634, 8.903, 5.49], [6.954, 6.336, 11.12], [0.195, 2.32, 11.475], [9.16, 6.843, 7.833], [8.917, 5.226, 5.782], [2.963, 1.994, 10.067], [7.956, 7.182, 10.109], [3.354, 1.25, 6.971], [6.888, 8.104, 7.815], [6.796, 7.806, 14.423], [7.098, 3.296, 6.198], [4.581, 2.198, 6.459], [8.854, 0.055, 7.625], [9.119, 6.562, 14.888], [4.778, 1.319, 12.695], [1.863, 7.658, 7.917], [7.706, 6.153, 12.54], [3.219, 6.927, 12.237], [3.654, 0.201, 12.529], [8.114, 7.74, 5.547], [9.094, 1.582, 24.496], [6.521, 1.673, 19.254], [8.079, 5.061, 21.036], [6.285, 1.579, 24.546], [9.094, 5.084, 24.493], [8.008, 8.764, 20.632], [1.355, 3.33, 22.734], [3.85, 8.58, 24.497], [5.1, 5.112, 20.022], [8.752, 5.341, 17.217], [1.4, 8.592, 19.171], [10.389, 10.328, 24.122], [5.641, 10.156, 15.637], [3.998, 3.355, 20.34], [3.845, 1.586, 24.492], [5.733, 10.36, 18.868], [7.722, 1.581, 23.023], [10.015, 0.34, 16.204], [3.886, 6.829, 22.537], [1.777, 3.397, 15.127], [9.1, 8.582, 24.496], [5.226, 1.588, 20.767], [5.249, 8.354, 20.235], [3.842, 5.084, 24.497], [6.284, 5.08, 24.547], [3.88, 3.337, 22.537], [9.784, 7.147, 16.844], [5.139, 6.83, 24.123], [6.882, 8.624, 18.735], [2.473, 5.082, 23.021], [9.143, 3.336, 20.452], [9.133, 6.788, 20.436], [4.046, 6.757, 20.453], [6.605, 3.331, 22.733], [10.392, 6.831, 24.118], [2.41, 1.592, 17.12], [8.348, 0.417, 18.626], [7.93, 1.537, 20.899], [0.325, 10.33, 18.826], [9.131, 3.329, 22.539], [1.399, 5.294, 18.993], [1.565, 1.465, 19.067], [7.722, 5.081, 23.022], [4.205, 10.202, 20.365], [9.134, 10.329, 22.539], [1.035, 5.081, 24.544], [7.508, 6.712, 19.245], [9.45, 10.39, 20.418], [1.034, 1.58, 24.55], [6.291, 8.582, 24.548], [6.608, 10.33, 22.731], [5.134, 3.331, 24.12], [2.821, 10.17, 18.887], [4.078, 5.143, 14.523], [6.61, 6.832, 22.736], [5.142, 10.329, 24.121], [1.358, 10.331, 22.734], [3.884, 10.327, 22.54], [0.019, 8.62, 20.685], [9.134, 6.832, 22.536], [2.324, 3.456, 19.029], [2.477, 8.582, 23.023], [2.471, 1.581, 23.023], [2.727, 1.523, 20.776], [2.688, 5.11, 20.921], [1.361, 6.832, 22.729], [2.684, 6.875, 18.924], [10.385, 3.329, 24.123], [10.411, 4.906, 20.246], [7.726, 8.581, 23.024], [1.041, 8.579, 24.546], [2.745, 8.59, 20.901], [0.879, 5.199, 17.077], [2.348, 4.041, 13.257], [7.72, 3.362, 19.003], [7.582, 0.17, 14.988], [1.006, 8.352, 16.948], [6.809, 5.196, 14.866], [5.717, 7.597, 17.428], [8.412, 8.427, 17.361], [3.395, 3.47, 16.694], [10.466, 6.969, 18.854], [2.582, 0.11, 13.673], [1.002, 9.751, 10.488], [10.007, 3.846, 15.887], [10.494, 1.738, 20.493], [5.263, 3.098, 15.598], [1.058, 5.754, 12.971], [6.781, 5.091, 18.051], [5.044, 8.164, 15.555], [1.688, 10.325, 15.873], [7.972, 1.776, 16.471]]}, "structure_after_r2SCAN": {"cell_angstrom": [10.5, 10.5, 30.0], "elements": "Si O Si O O O O O O Si O O Si O O O Si O O O Si O O O Si O O O O O Si O Si Si Si Si Si Si O O O O O Si Si O O O Si O O Si O Si Si O O Si O Si O O O O Si O O O O O Si O O Hf O O O O O O O O Hf Hf O Hf O O Hf O O O O O O O O O Hf Hf Hf Hf Hf Hf Hf O Hf O O O O O Hf Hf Hf Hf O O O Hf O O O Hf O O O Hf O O O O O Hf Hf O O O O Hf O Hf O O O Bi O Bi O O O O Bi O O Bi La O O O Bi Bi La O", "tags": "00101001100001000111111100000101000011100011011011010110011001000110111021122122111211212121211222121211122111121121221122221122221212211212122111111111111111111111", "positions_angstrom": [[4.132, 8.754, 6.152], [2.688, 8.373, 5.45], [9.386, 1.133, 17.006], [7.721, 10.191, 6.513], [7.528, 1.294, 13.023], [3.812, 10.216, 6.76], [1.936, 1.716, 6.27], [4.104, 3.138, 10.369], [4.732, 9.399, 11.837], [5.612, 3.394, 6.864], [0.353, 2.418, 8.36], [10.269, 0.332, 6.866], [8.254, 7.881, 8.687], [9.476, 2.903, 10.518], [8.756, 3.938, 8.122], [3.432, 5.638, 8.57], [9.342, 2.672, 8.953], [1.589, 2.627, 10.606], [3.568, 7.988, 9.847], [6.491, 2.248, 10.756], [4.313, 7.937, 11.319], [6.425, 4.891, 10.372], [0.278, 3.16, 12.876], [1.539, 6.458, 10.381], [0.407, 1.832, 6.822], [3.043, 1.366, 8.539], [9.001, 9.326, 8.67], [4.945, 4.82, 6.44], [0.233, 7.231, 5.771], [5.05, 2.857, 18.27], [9.237, 6.753, 6.21], [5.637, 7.076, 11.326], [8.638, 3.799, 6.495], [2.546, 6.866, 9.195], [3.883, 5.871, 7.015], [1.753, 7.31, 6.297], [1.6, 6.983, 11.987], [6.315, 2.072, 12.391], [3.052, 0.61, 10.965], [9.83, 2.774, 5.994], [2.514, 5.866, 6.12], [5.71, 3.415, 8.468], [10.517, 0.755, 11.644], [5.656, 4.267, 14.279], [7.04, 8.724, 6.294], [6.095, 3.608, 12.848], [10.377, 2.351, 17.486], [8.46, 1.379, 8.475], [5.707, 3.472, 10.058], [0.765, 8.39, 12.012], [4.424, 7.41, 7.04], [7.827, 6.4, 13.998], [5.634, 8.903, 5.49], [6.986, 6.25, 11.065], [0.191, 2.392, 11.511], [9.16, 6.843, 7.833], [8.917, 5.226, 5.782], [2.978, 2.015, 10.063], [7.919, 7.196, 10.085], [3.354, 1.25, 6.971], [6.888, 8.104, 7.815], [6.986, 7.77, 14.158], [7.098, 3.296, 6.198], [4.581, 2.198, 6.459], [8.854, 0.055, 7.625], [9.307, 6.508, 14.628], [4.863, 1.378, 12.676], [1.863, 7.658, 7.917], [7.858, 6.025, 12.387], [3.181, 7.303, 12.277], [3.871, 0.164, 12.397], [8.114, 7.74, 5.547], [9.154, 1.622, 24.159], [6.607, 1.691, 18.938], [8.13, 5.097, 20.685], [6.345, 1.62, 24.209], [9.155, 5.124, 24.157], [8.077, 8.823, 20.26], [1.415, 3.371, 22.398], [3.91, 8.621, 24.16], [5.172, 5.129, 19.72], [8.864, 5.366, 16.954], [1.488, 8.621, 18.905], [10.449, 10.369, 23.786], [5.942, 10.13, 15.343], [4.072, 3.397, 20.041], [3.905, 1.627, 24.155], [5.818, 10.396, 18.526], [7.783, 1.622, 22.686], [10.205, 0.238, 15.907], [3.946, 6.87, 22.2], [1.992, 3.441, 14.898], [9.161, 8.623, 24.16], [5.302, 1.624, 20.443], [5.322, 8.391, 19.878], [3.902, 5.124, 24.161], [6.344, 5.12, 24.21], [3.94, 3.378, 22.2], [9.944, 7.132, 16.577], [5.199, 6.871, 23.786], [6.985, 8.67, 18.382], [2.534, 5.122, 22.684], [9.2, 3.383, 20.129], [9.193, 6.821, 20.115], [4.138, 6.788, 20.128], [6.665, 3.372, 22.397], [10.452, 6.871, 23.782], [2.622, 1.635, 16.844], [8.459, 0.481, 18.245], [8.0, 1.565, 20.555], [0.427, 10.36, 18.523], [9.191, 3.37, 22.203], [1.484, 5.337, 18.682], [1.649, 1.509, 18.747], [7.782, 5.122, 22.686], [4.286, 10.231, 20.028], [9.194, 10.37, 22.202], [1.096, 5.122, 24.207], [7.569, 6.761, 18.924], [9.526, 10.435, 20.086], [1.095, 1.62, 24.213], [6.352, 8.623, 24.212], [6.669, 10.37, 22.394], [5.195, 3.372, 23.784], [2.912, 10.185, 18.532], [4.326, 5.171, 14.087], [6.67, 6.873, 22.399], [5.202, 10.37, 23.784], [1.418, 10.372, 22.398], [3.945, 10.368, 22.203], [0.086, 8.67, 20.392], [9.195, 6.873, 22.2], [2.4, 3.495, 18.712], [2.538, 8.622, 22.686], [2.531, 1.622, 22.687], [2.798, 1.55, 20.439], [2.748, 5.151, 20.582], [1.421, 6.873, 22.392], [2.772, 6.907, 18.614], [10.445, 3.37, 23.786], [10.472, 4.927, 19.9], [7.787, 8.622, 22.687], [1.102, 8.62, 24.209], [2.83, 8.633, 20.573], [0.954, 5.302, 16.754], [2.538, 4.176, 13.092], [7.81, 3.366, 18.635], [7.909, -0.004, 14.678], [1.154, 8.336, 16.696], [6.969, 5.179, 14.714], [5.798, 7.613, 17.097], [8.531, 8.432, 17.022], [3.586, 3.492, 16.522], [10.565, 7.005, 18.584], [2.796, -0.191, 13.484], [1.001, 9.851, 10.59], [10.147, 3.885, 15.506], [10.555, 1.8, 20.128], [5.376, 3.094, 15.341], [1.194, 5.858, 13.024], [6.897, 5.131, 17.73], [5.211, 8.2, 15.221], [1.909, 10.263, 15.714], [8.228, 1.75, 15.982]]}, "run_times": ["melt and quench of 2 cells with the learned potential PET-MAD, 64 runs (164 atoms): 2,636 to 8,797 s each on 4 vCPUs (AMD EPYC, Intel Xeon).", "r²SCAN relaxation, 127 runs (164 atoms): 116 to 1,249 s each on 16 vCPUs (AMD EPYC, Intel Xeon).", "HSE06 single point, 4 runs (164 atoms): 659 to 1,110 s each on 16 vCPUs (Intel Xeon)."]}